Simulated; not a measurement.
{"formula": "NbV3Ga2", "space_group": "C2/m", "property": "orbital make-up of the electronic states", "method": {"name": "r²SCAN, with Löwdin's projections of the states", "program": "our DFT code", "known_error": "In our tests on 61 crystals, our DFT code and VASP agreed within 0.05 eV on a centre and 1 point on a share nine times in ten, but another choice of orbitals often changes a share by 10 to 60% of itself, and typically moves a centre by 0.1 eV, or by 0.3 for an early metal's d and 0.7 for a metal's p."}, "notes": ["Our DFT code projects the states on free atoms' orbitals, made orthogonal by Löwdin's method, and our own script averages over energy, so counts and shares are approximate.", "A shell's centre is the mean energy of the middle 80% of its filled states, over all its element's atoms, and its marks are the means around their 10% and 90% points. Its count includes its share of the bonds, so a formally empty shell has one too.", "Energies are from the Fermi level, and states are counted down to −17 eV. A shell may have gaps between its marks, so its centre is a mean and needn't be a level. Weight in a distant band can pull a mark far out, and the centre too.", "Densities of states are of both spins, and are converged to about 5%, except beside narrow peaks and in dips. Those at the Fermi level are averaged over about 0.1 eV, so beside a steep edge they take in its tail.", "The rest of the states lies in shells that aren't named, such as most elements' outer s, or in no orbital, as between the atoms. Most metals' empty p shells aren't projected on, so their neighbours' counts and shares take in part of that weight."], "values": {"filled_shells": {"Nb 4d": {"electrons_per_atom": 4.4, "centre_eV": -2.08, "lower_mark_eV": -5.2, "upper_mark_eV": -0.5}, "V 3d": {"electrons_per_atom": 3.9, "centre_eV": -1.45, "lower_mark_eV": -3.5, "upper_mark_eV": -0.4}, "Ga 4s": {"electrons_per_atom": 1.1, "centre_eV": -7.13, "lower_mark_eV": -9.0, "upper_mark_eV": -3.4}, "Ga 4p": {"electrons_per_atom": 2.4, "centre_eV": -3.02, "lower_mark_eV": -6.3, "upper_mark_eV": -0.9}}, "states_at_the_fermi_level_per_eV_per_atom": 0.55, "mean_states_per_eV_per_atom_in_ranges_from_the_fermi_level": {"−1.5 to 0 eV": 1.11, "−0.3 to 0 eV": 0.62, "0 to 0.3 eV": 0.6, "0 to 1.5 eV": 0.72}, "shares_at_the_fermi_level_percent": {"V 3d": 73, "Nb 4d": 16, "Ga 4p": 6, "Ga 4s": 1, "the rest": 5}, "states_at_the_fermi_level_per_eV_per_atom_of_its_element": {"Nb 4d": 0.52, "V 3d": 0.81, "Ga 4s": 0.011, "Ga 4p": 0.098}}, "structure": {"cell": {"a": 12.643, "b": 4.254, "c": 8.759, "beta": 132}, "sites": [["Nb", "4i", 0.0885, 0, 0.4644], ["V", "4i", 0.079, 0, 0.9383], ["V", "4i", 0.2618, 0, 0.8702], ["V", "4i", 0.426, 0, 0.8018], ["Ga", "4i", 0.2266, 0, 0.329], ["Ga", "4i", 0.3981, 0, 0.2594]], "relaxed_in": "r²SCAN", "starting_structure": "a calculated one from the Alexandria database"}, "ground_state": {"method": "r²SCAN", "program": "our DFT code", "energy_above_hull_meV_per_atom": 121, "magnetic_order": "none"}, "notes_on_the_results": {"notes": ["Within 1.5 eV of the Fermi level the density of states, per eV and atom and averaged over about 0.1 eV, is highest (1.52) at −1.05 eV. It stays above half of that from −2.33 to −0.28 eV, which reaches beyond those 1.5 eV. Within 1.5 eV of the Fermi level it is lowest (0.53) at +0.05 eV."]}, "run_times": {"this_property": ["Our DFT code, r²SCAN single point with density of states (12 atoms, 9×9×9 k-mesh, 17×17×17 k-mesh for the density of states): 4.0 min on 16 vCPUs (Intel Xeon)."]}}